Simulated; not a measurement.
{"formula": "C7H8S", "space_group": "P2_1/c", "property": "effective masses", "method": {"name": "r²SCAN+rVV10 without spin–orbit coupling or phonons, as the bare bands' conductivity masses, averaged over each edge's carriers at 300 K", "program": "The DFT code and BoltzTraP2 26.3.1"}, "notes": ["A carrier's mass is the harmonic mean over directions.", "The distance to the next band is the least at one k-point, among the states within 0.1 eV of the edge.", "Coordinates of k are in the reciprocal axes of the conventional cell.", "The remaining notes are on the crystal's structure and ground state.", "In a crystal of molecules, the gap in r²SCAN+rVV10 was typically 35 to 45% narrower than by G₀W₀ in our tests."], "values": {"electron_mass_mₑ": 3.0, "electron_masses_by_direction_mₑ": {"at 3° from a": 1.6, "along b": 4.6, "at 3° from the normal to the ab plane": 7.9}, "electron_density_of_states_mass_mₑ": 4.3, "effective_density_of_conduction_states_at_300_K_per_cm3": 2.2e+20, "conduction_bottom_at": "Γ", "distance_to_the_next_conduction_band_eV": 0.0, "hole_mass_mₑ": 3.8, "hole_masses_by_direction_mₑ": {"at 9° from the normal to the ab plane": 2.1, "at 9° from a": 3.4, "along b": "over 50"}, "hole_density_of_states_mass_mₑ": 5.5, "effective_density_of_valence_states_at_300_K_per_cm3": 3.2e+20, "valence_top_at": "zone-boundary point k = (0.5, 0, −0.5)", "distance_to_the_next_valence_band_eV": 0.0}, "structure": {"cell": {"a": 5.405, "b": 14.42, "c": 8.755, "beta": 116.89}, "sites": [["C", "4e", 0.0327, 0.1149, 0.412], ["C", "4e", 0.0623, 0.1803, 0.1675], ["C", "4e", 0.1798, 0.164, 0.3426], ["C", "4e", 0.2043, 0.648, 0.4405], ["C", "4e", 0.2341, 0.5838, 0.1939], ["C", "4e", 0.3292, 0.6616, 0.6305], ["C", "4e", 0.3522, 0.6006, 0.3693], ["H", "4e", 0.1244, 0.1015, 0.5483], ["H", "4e", 0.1782, 0.2169, 0.1125], ["H", "4e", 0.1838, 0.5099, 0.6733], ["H", "4e", 0.3049, 0.733, 0.6635], ["H", "4e", 0.3505, 0.5472, 0.1391], ["H", "4e", 0.3879, 0.1883, 0.4258], ["H", "4e", 0.4386, 0.0771, 0.0471], ["H", "4e", 0.4501, 0.1448, 0.8099], ["S", "4e", 0.1574, 0.5938, 0.732]], "relaxed_in": "r²SCAN+rVV10", "starting_structure": "a measured one from the Crystallography Open Database"}, "ground_state": {"method": "r²SCAN+rVV10", "program": "dft", "energy_above_hull_meV_per_atom": 123, "magnetic_order": "none"}, "notes_on_the_results": {"notes": ["Two bands meet at the valence top, to within 5 meV.", "The remaining notes are on the crystal's structure and ground state.", "Its volume ends 6% smaller than in the measured structure from which it began. The calculation leaves out thermal and zero-point expansion."], "on_the_method": {"known_error": "We have no test on crystals of molecules or on bands as narrow as its electrons' and holes', whose masses depend strongly on the functional, and whose real carriers often hop as small polarons."}}, "run_times": {"this_property": ["r²SCAN+rVV10 single point with band energies, 6 runs (64 atoms, 24 k-points): from 7 s (bands at 1 k-point) to 62 s (bands at 289 k-points) on 16 vCPUs (AMD EPYC), summing to 3.9 min.", "BoltzTraP2, band interpolation and Boltzmann transport (64 atoms, 10 bands, 516 irreducible k-points): 5 s on 4 vCPUs (AMD EPYC).", "Together these used 62 vCPU-minutes."]}}